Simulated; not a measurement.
{"formula": "CsGeTaS5", "space_group": "P-1", "property": "large polarons", "method": {"name": "r²SCAN+rVV10, by Fröhlich's model and Feynman's solution of it, from the band masses, the Born charges and the vibrations at Γ, with the response to a field in r²SCAN", "program": "dft", "known_error": "In our tests on six simple semiconductors and halides, the electrons' coupling lay within 20% of the value that follows from measurements in five (listed by Devreese, arXiv:cond-mat/0004497) and was half of it in CuCl (whose measured phonon we took from memory), and holes, edges of d or f bands and compounds of Pb, Bi or Po weren't tested."}, "notes": ["Spin–orbit coupling is left out. Where an edge is made of the levels of Ta, other than s levels, it can change that carrier's mass severalfold, and the other values change with the mass.", "Masses are in electron masses, at the polar phonons' energy from each band edge, and α is the Fröhlich coupling. The model leaves out short-range forces, which can trap a carrier whatever its α.", "Here k is in the reciprocal vectors of the cell that is given.", "The remaining notes are on the crystal's structure and ground state.", "The gap in r²SCAN+rVV10 is typically 20 to 30% too narrow, by our tests."], "caution": "Some of these results are doubtful; see the notes after them.", "values": {"electron_frohlich_coupling": null, "electron_polaron_binding_meV": null, "electron_polaron_mass_m_e": null, "hole_frohlich_coupling": null, "hole_polaron_binding_meV": null, "hole_polaron_mass_m_e": null, "mean_longitudinal_polar_phonon_meV": null}, "structure": {"cell": {"a": 7.036, "b": 7.181, "c": 9.189, "alpha": 69.43, "beta": 77.63, "gamma": 74.09}, "sites": [["Cs", "2i", 0.0921, 0.3666, 0.3175], ["Ge", "2i", 0.4786, 0.7036, 0.3749], ["Ta", "2i", 0.2606, 0.9712, 0.9949], ["S", "2i", 0.0671, 0.7736, 0.9663], ["S", "2i", 0.1918, 0.8695, 0.2897], ["S", "2i", 0.2832, 0.1265, 0.7054], ["S", "2i", 0.4261, 0.6162, 0.6396], ["S", "2i", 0.4268, 0.2467, 0.9945]], "relaxed_in": "r²SCAN+rVV10", "starting_structure": "a calculated one from the Materials Project"}, "ground_state": {"method": "r²SCAN+rVV10", "program": "dft", "energy_above_hull_meV_per_atom": 0, "magnetic_order": "none"}, "notes_on_the_results": {"notes": ["A vibration at Γ is imaginary, at 94i cm⁻¹, so the crystal would distort. That vibration's kinetic energy is 54% S and 42% Ta.", "ε∞ is 6.40. What follows is for the undistorted crystal, and leaves out any vibration that stays imaginary with the long wave's own field. By the others, 1/ε∞ − 1/ε₀, as a mean over directions, is 0.230. The longitudinal polar modes that screen most lie between 2 and 44 meV. One mean stands for them only roughly. Of all this, only ε∞ counts as a value.", "Electrons, at Γ: the conductivity mass is 0.52, and α uses ⟨√m⟩² = 0.82. Summed over the polar modes, α is 7.80, and with a mean phonon of 11 meV the length √(ħ/2mω) is 20.8 Å. The polaron is bound by 100 meV, and its mass is 350. With the band's anisotropy, the coupling is taken to add to the polaron's mass as α = 14.45 would in a round band. By direction and band, the masses run from about 0.21 to 9.4 or more, so one mass stands for them only roughly. The polaron's binding and mass are unsure, since so strongly coupled a carrier may well trap itself and hop, which a large polaron's model doesn't describe. None of these numbers for the electrons counts as a value, since the crystal would distort.", "Holes, at a point near k = (0.17, 0, 0.04): the conductivity mass is 1.0, and α uses ⟨√m⟩² = 1.3. Summed over the polar modes, α is 11.27, and with a mean phonon of 10 meV the length √(ħ/2mω) is 17.3 Å. The polaron is bound by 165 meV, and its mass is 500. With the band's anisotropy, the coupling is taken to add to the polaron's mass as α = 13.43 would in a round band. By direction and band, the masses run from about 0.54 to 5.1 or more, so one mass stands for them only roughly. The polaron's binding and mass are unsure, since so strongly coupled a carrier may well trap itself and hop, which a large polaron's model doesn't describe. None of these numbers for the holes counts as a value, since the crystal would distort.", "With so narrow a calculated gap, ε∞ and a light band's mass can be far off, and the polarons' values with them."]}, "run_times": {"this_property": ["r²SCAN+rVV10 finite-difference Γ-point phonons with their ground state (16 atoms, 60 k-points): 6.0 min on 16 vCPUs (Intel Xeon).", "r²SCAN DFPT permittivity and Born charges with their ground state (16 atoms, 60 k-points, further k-points of its own for the field's response): 85 s on 16 vCPUs (AMD EPYC).", "r²SCAN+rVV10 single point with band energies, 2 runs (16 atoms, 24 k-points): 14 s (bands at 189 k-points) and 46 s (bands at 393 k-points) on 16 vCPUs.", "r²SCAN+rVV10 single point with band energies (16 atoms, 24 k-points, bands at 1 k-point): 20 s on 4 vCPUs (Intel Xeon).", "Together these used 2.3 vCPU-hours."]}}